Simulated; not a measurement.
{"formula": "CsAgNpS3", "space_group": "Cmcm", "property": "band gap", "method": {"name": "HSE06, without phonons or spin–orbit coupling", "program": "dft", "known_error": "We have no test on such magnets, and in our tests on four magnetic dioxides of actinides HSE06 missed the measured gap by 0.3 eV on average."}, "notes": ["The least direct gap is taken within one spin.", "HSE06 with spin–orbit coupling isn't set up here for magnets.", "Spin–orbit coupling, which is left out, splits a partly filled f shell, and may change this gap markedly.", "Coordinates of k are in the reciprocal axes of the conventional cell.", "The remaining notes are on the crystal's structure and ground state.", "A partly filled 5f shell has several states in r²SCAN, and a calculation can end in one that is up to 0.1 eV per atom above the lowest, with another gap and another ranking of the magnetic orders.", "The ground state's moments on neptunium are the spins alone, without the orbital moments that spin–orbit coupling brings. The real moments on neptunium, and their order, may be quite different, or they may vanish.", "r²SCAN puts the filled 5f levels of neptunium too high and the empty ones too low, so the real gap may be much wider than r²SCAN's.", "r²SCAN+rVV10 can choose the wrong magnetic order, or give one to a crystal that really has none."], "caution": "Some of these results are doubtful; see the notes after them.", "values": {"band_gap_eV": 2.02, "gap_type": "indirect, but nearly direct", "valence_top_at": "zone-boundary point k = (0, 1, 0)", "conduction_bottom_at": "zone-boundary point k = (0.5, 0.5, 0)", "least_direct_gap_eV": 2.04, "least_direct_gap_at": "zone-boundary point k = (0.5, 0.5, 0)", "band_gap_with_spin_orbit_eV": null}, "structure": {"cell": {"a": 4.102, "b": 15.105, "c": 10.474}, "sites": [["Cs", "4c", 0, 0.2589, 0.25], ["Ag", "4c", 0, 0.5447, 0.25], ["Np", "4a", 0, 0, 0], ["S", "4c", 0, 0.9456, 0.25], ["S", "8f", 0, 0.383, 0.5382]], "relaxed_in": "r²SCAN+rVV10", "starting_structure": "a measured one from the Crystallography Open Database"}, "ground_state": {"method": "r²SCAN+rVV10", "program": "dft", "energy_above_hull_meV_per_atom": 0, "band_gap_eV": 0.91, "magnetic_order": "ferromagnetic", "kind_of_order_is_decided_in_this_method": false}, "notes_on_the_results": {"notes": ["Both edges belong to the majority spin.", "HSE06's state is the lower of two that were found with the d or f orbitals filled differently, by 17 meV per atom.", "The remaining notes are on the crystal's structure and ground state.", "The magnetic order is undecided, since the lowest states are too close to rank with confidence."]}, "run_times": {"this_property": ["HSE06 single point with band energies, 2 runs (12 atoms, 24 k-points, bands at 6 k-points, spin-polarised): 5.8 to 6.2 min each on 16 vCPUs (AMD EPYC).", "PBEsol+U single point, 2 runs (12 atoms, 10 k-points, spin-polarised): 13 to 34 s each on 4 vCPUs (AMD EPYC).", "PBEsol+U search for the lowest filling of the orbitals (12 atoms, 10 k-points, spin-polarised, light settings): 3.5 min on 4 vCPUs (AMD EPYC).", "Together these used 3.5 vCPU-hours."]}}